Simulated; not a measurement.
{"formula": "C20H20I3N4O2Re", "space_group": "P-1", "property": "band gap", "method": {"name": "HSE06, without phonons or spin–orbit coupling, but for the values that name the coupling", "program": "dft", "known_error": ""}, "notes": ["HSE06's band edges were sought on its k-mesh, at points where the ground state's bands lie at or near their edges, and where its own levels pointed to a narrower gap. So a place that symmetry doesn't fix is usually taken from those bands, and is only rough.", "The change that spin–orbit coupling makes to the gap is from HSE06 made self-consistent with it.", "Coordinates of k are in the reciprocal axes of the conventional cell."], "structure": {"cell": {"a": 7.957, "b": 8.95, "c": 9.313, "alpha": 91.8, "beta": 102.1, "gamma": 104.22}, "sites": [["N", "2i", 0.0565, 0.9366, 0.2206], ["N", "2i", 0.105, 0.8255, 0.9195], ["H", "2i", 0.0273, 0.5441, 0.2214], ["H", "2i", 0.1262, 0.3165, 0.5615], ["H", "2i", 0.138, 0.3373, 0.1237], ["H", "2i", 0.1522, 0.8231, 0.621], ["H", "2i", 0.1774, 0.2358, 0.8167], ["H", "2i", 0.2922, 0.1071, 0.2789], ["H", "2i", 0.2995, 0.5099, 0.7746], ["H", "2i", 0.3628, 0.0433, 0.5385], ["H", "2i", 0.3554, 0.9726, 0.9532], ["H", "2i", 0.4935, 0.7745, 0.8677], ["Re", "1a", 0, 0, 0], ["C", "2i", 0.0001, 0.6826, 0.8704], ["C", "2i", 0.0281, 0.2232, 0.5921], ["C", "2i", 0.0586, 0.1798, 0.7344], ["C", "2i", 0.0648, 0.5678, 0.8163], ["C", "2i", 0.1253, 0.855, 0.509], ["C", "2i", 0.2049, 0.0137, 0.3195], ["C", "2i", 0.2429, 0.976, 0.4634], ["C", "2i", 0.2435, 0.5981, 0.8133], ["C", "2i", 0.2785, 0.8556, 0.9145], ["C", "2i", 0.3519, 0.7452, 0.8637], ["O", "2i", 0.2117, 0.1316, 0.0341], ["I", "1h", 0.5, 0.5, 0.5], ["I", "2i", 0.4292, 0.6755, 0.2423]], "relaxed_in": "r²SCAN+rVV10", "starting_structure": "a measured one from the Crystallography Open Database"}, "values": {"band_gap_eV": 2.69, "gap_type": "indirect", "valence_top_at": "Γ", "conduction_bottom_at": "zone-boundary point k = (0, 0.5, −0.5)", "least_direct_gap_eV": 2.74, "least_direct_gap_at": "near k = (0.2, 0.17, 0.05)", "band_gap_with_spin_orbit_eV": 2.71, "least_direct_gap_with_spin_orbit_eV": 2.77}, "ground_state": {"method": "r²SCAN+rVV10", "program": "dft", "energy_above_hull_meV_per_atom": 229, "band_gap_eV": 1.93, "band_gap_with_spin_orbit_eV": 1.95, "magnetic_order": "none"}, "run_times": {"this_property": ["HSE06 single point with band energies (50 atoms, 18 k-points, bands at 7 k-points): 33 s on 32 vCPUs (Intel Xeon).", "HSE06 single point with band energies (50 atoms, 8 k-points, bands at 2 k-points): 32 s on 16 vCPUs (Intel Xeon).", "HSE06+SOC single point with band energies (50 atoms, 8 k-points, bands at 2 k-points): 4.1 min on 32 vCPUs (Intel Xeon).", "Together these used 2.6 vCPU-hours."]}}